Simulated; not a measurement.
{"material": "amorphous SiO₂/largely crystalline HfO₂ with an oxide layer of 50% Ta and 50% V", "family": "dipole layers between amorphous silica and largely crystalline hafnia", "design": {"dopant": "Ta", "codopant": "V", "share": 50}, "added_cations_1e14_per_cm2": {"Ta": 3.63, "V": 3.63}, "method": "Learned potentials made this structure. NEP89 quenched the two films, and PET-MAD relaxed them, and then, with every mass set to 25 u, melted the middle of the stack at 5000 K, held it at 3200 K for 4.5 ps, cooled it to 1400 K in 9 ps and then to 100 K, and relaxed it. r²SCAN at 500 eV (PAW, Γ point, dipole correction) then relaxed it for up to 12 steps, towards 0.12 eV/Å. Atoms tagged 0 stayed where the potentials put them, and those tagged 2 moved as one body. The undoped stacks' and crystalline oxides' values were calculated beforehand in the DFT code, with the same PAW files. A threshold shift is the vacuum step of a blank, which is the same stack with a layer of HfO₂, less this stack's.", "check_against_measurements": "This method missed its check: for six elements, differences between mean shifts were 0.32 V off, where 0.25 was allowed and predicting no change gives 0.44. That supports a large change's direction, and not its size. The other quantities are unchecked. No measured shift was compared for V.", "limits": "There is no silicon channel, gate metal or fixed charge, and the layer was put at the interface by hand. The potentials have no explicit long-range electrostatics. PET-MAD's energies favour large dipoles more than r²SCAN's do, so it probably exaggerates differences between layers. The slab's free faces can set its gap. The melt's height is fixed by an assumed volume for each oxide, which the added thickness mostly repeats.", "note": "This is one small glass. Its step scatters from glass to glass by 0.6 to 1.2 V, depending on the layer, so only the mean of many is a prediction. A state's shares are as the DFT code divides it among the atoms, and another division would give other shares.", "zero_of_the_shifts": "The blank only adds HfO₂ to HfO₂, which should shift nothing, yet its vacuum step lies 0.26 ± 0.05 V from that of the stack with no layer, for an unknown cause. So the zero of these shifts is unsure by about that much, and those from the blank were mostly more negative than the measured ones.", "threshold_shift_of_all_cells_V": {"mean": -0.324, "standard_error": 0.056, "cells": 124, "mean_from_the_stack_with_no_layer": -0.07}, "r2SCAN": {"vacuum_step_hafnia_less_silica_eV": -0.889, "slab_gap_eV": 2.627, "highest_filled_state_shares": {"Si": 0.0, "O": 0.95, "Hf": 0.05, "V": 0.0, "Ta": 0.0}, "lowest_empty_state_shares": {"Si": 0.01, "O": 0.27, "Hf": 0.03, "V": 0.67, "Ta": 0.02}, "threshold_shift_V": -0.943, "largest_force_left_eV_per_angstrom": 0.101, "dopants": {"Ta": {"effective_coordination_number": 4.86, "oxygen_bond_angstrom": 1.937, "share_of_its_oxygens_on_Si": 0.11, "share_of_its_oxygens_on_Hf": 0.58}, "V": {"effective_coordination_number": 3.79, "oxygen_bond_angstrom": 1.711, "share_of_its_oxygens_on_Si": 0.35, "share_of_its_oxygens_on_Hf": 0.24}}, "Si_O_Si_bridges": 44, "oxygens_on_one_Si": 8, "O_O_bonds": 0}, "structure_from_the_learned_potentials": {"cell_angstrom": [10.5, 10.5, 30.0], "elements": "Si O O O O Si O Si O O O O O O O O Si O O O O Si Si O Si Si Si Si O O O O O O O O O Si O O O Si Si O O O Si O Si Si Si Si O O Si O O O O O O O Si Si O O Si Si O Si O O Hf O O O Hf O O Hf O Hf Hf Hf O O O Hf Hf Hf O O O O O O O O O O O Hf O Hf Hf O O O Hf Hf O Hf O Hf O O O O O Hf Hf O O O O O Hf O O O O Hf Hf O Hf O O O O O O O Hf Hf O O O V O O O O O O O V O V Ta Ta O V O Ta O O O O O O O Ta", "tags": "1111100110011010000000000111011101111111110010011001101101101011000000012121111111212112121212121221222211211111112122222122211122122111222212221111111111111111111111111111", "positions_angstrom": [[2.558, 10.48, 11.184], [6.483, 3.888, 11.391], [7.582, 9.546, 12.471], [2.201, 9.37, 12.313], [3.993, 10.269, 10.493], [8.188, 0.898, 6.873], [1.486, 5.811, 5.224], [3.505, 2.734, 11.587], [9.698, 5.435, 14.301], [5.612, 6.841, 7.22], [10.018, 4.666, 8.483], [8.95, 3.656, 10.603], [7.194, 4.82, 14.582], [2.063, 1.444, 7.844], [8.894, 9.195, 10.305], [3.98, 1.221, 5.895], [5.26, 0.381, 6.466], [0.76, 6.857, 7.539], [5.217, 0.581, 8.066], [10.128, 4.132, 5.977], [8.543, 2.496, 7.199], [6.962, 6.324, 8.019], [1.515, 7.2, 6.133], [6.756, 0.891, 6.061], [4.861, 9.972, 9.175], [1.026, 9.116, 13.409], [8.996, 2.042, 10.298], [8.965, 9.933, 11.744], [9.312, 0.175, 5.898], [3.104, 6.796, 11.756], [8.173, 5.665, 12.079], [0.939, 7.56, 13.989], [3.102, 7.544, 6.347], [10.126, 9.321, 12.659], [4.698, 2.31, 10.545], [2.904, 4.144, 11.155], [6.276, 9.43, 9.773], [0.747, 5.943, 13.931], [1.46, 10.305, 10.02], [10.222, 1.652, 9.269], [7.058, 5.535, 9.513], [6.248, 2.334, 11.028], [1.259, 4.335, 5.937], [4.125, 8.691, 8.481], [1.502, 5.829, 9.827], [7.865, 5.227, 7.153], [2.407, 1.551, 6.214], [7.905, 7.348, 13.98], [8.155, 5.774, 13.708], [0.943, 5.465, 8.36], [9.067, 4.085, 7.232], [7.748, 9.161, 9.162], [7.371, 1.826, 9.957], [0.387, 9.993, 7.763], [6.906, 8.53, 13.494], [6.45, 1.7, 20.077], [1.448, 0.438, 5.518], [9.214, 1.034, 11.57], [6.411, 1.489, 12.41], [7.754, 7.709, 8.452], [1.02, 5.43, 12.436], [8.077, 10.421, 8.218], [7.711, 4.748, 10.809], [2.156, 5.56, 11.276], [0.643, 8.482, 5.58], [5.111, 9.277, 6.141], [0.287, 9.986, 6.14], [4.492, 8.036, 7.025], [2.027, 2.975, 5.48], [0.948, 0.635, 8.764], [1.867, 4.512, 7.44], [3.883, 1.018, 18.922], [8.389, 9.832, 23.238], [10.241, 6.298, 16.856], [4.508, 9.826, 24.724], [8.862, 4.626, 19.104], [9.879, 1.133, 20.596], [1.329, 0.958, 20.178], [6.436, 0.024, 17.424], [9.986, 8.234, 17.426], [8.994, 9.875, 21.108], [4.4, 8.115, 20.555], [0.554, 1.071, 24.335], [2.116, 9.976, 19.034], [7.274, 1.084, 22.954], [8.79, 2.848, 21.112], [5.383, 8.02, 16.818], [5.806, 1.078, 24.348], [3.063, 4.613, 16.703], [3.146, 6.317, 23.244], [3.136, 9.765, 21.007], [1.699, 9.819, 24.762], [5.549, 6.672, 19.769], [4.508, 6.32, 24.725], [8.726, 7.636, 18.941], [1.7, 6.316, 24.762], [3.437, 6.321, 21.164], [6.953, 6.332, 24.776], [1.703, 2.817, 24.761], [8.424, 6.36, 21.136], [4.558, 4.576, 22.76], [0.556, 8.069, 24.339], [4.554, 1.074, 22.763], [0.555, 4.569, 24.338], [2.304, 2.632, 19.099], [6.42, 4.355, 20.002], [4.511, 2.828, 24.717], [0.171, 2.425, 15.615], [7.681, 2.845, 19.085], [9.771, 7.975, 20.656], [3.61, 2.838, 20.918], [4.91, 0.803, 20.702], [4.175, 5.746, 13.909], [10.089, 4.721, 20.695], [9.801, 1.083, 22.751], [3.564, 8.579, 18.704], [9.806, 8.077, 22.755], [4.558, 8.068, 22.766], [9.758, 9.832, 24.709], [5.805, 4.579, 24.35], [8.391, 6.332, 23.244], [9.726, 10.163, 16.604], [7.276, 8.08, 22.958], [6.954, 2.83, 24.77], [6.951, 9.83, 24.767], [0.379, 8.963, 19.225], [4.506, 4.726, 20.498], [5.757, 9.535, 20.679], [2.027, 1.069, 22.947], [9.76, 6.327, 24.717], [0.921, 3.41, 20.246], [8.389, 2.833, 23.239], [3.144, 9.82, 23.245], [8.619, 3.841, 16.585], [7.386, 6.088, 19.335], [1.207, 3.941, 17.557], [9.803, 4.58, 22.754], [2.032, 8.067, 22.954], [7.276, 4.586, 22.959], [2.028, 4.568, 22.949], [1.583, 8.957, 16.997], [9.762, 2.828, 24.711], [5.807, 8.076, 24.353], [3.144, 2.82, 23.24], [3.502, 4.368, 18.758], [0.525, 6.444, 20.611], [4.263, 0.159, 13.436], [5.125, 1.473, 13.626], [3.912, 10.316, 16.474], [1.209, 10.242, 14.555], [9.115, 1.519, 18.845], [3.455, 8.138, 14.672], [3.05, 6.547, 16.951], [6.495, 9.457, 14.769], [3.48, 2.587, 16.874], [6.646, 4.374, 16.301], [8.067, 8.265, 16.629], [4.011, 7.178, 13.279], [3.399, 8.338, 16.618], [10.321, 4.447, 16.345], [2.408, 1.543, 11.616], [6.643, 9.105, 16.484], [6.351, 2.869, 17.444], [4.872, 1.313, 17.043], [1.487, 5.047, 15.104], [5.591, 7.829, 12.847], [4.124, 2.836, 13.096], [5.58, 1.702, 15.282], [4.993, 4.545, 16.015], [1.56, 1.044, 17.72], [6.911, 5.634, 17.338], [0.627, 0.711, 16.105]]}, "structure_after_r2SCAN": {"cell_angstrom": [10.5, 10.5, 30.0], "elements": "Si O O O O Si O Si O O O O O O O O Si O O O O Si Si O Si Si Si Si O O O O O O O O O Si O O O Si Si O O O Si O Si Si Si Si O O Si O O O O O O O Si Si O O Si Si O Si O O Hf O O O Hf O O Hf O Hf Hf Hf O O O Hf Hf Hf O O O O O O O O O O O Hf O Hf Hf O O O Hf Hf O Hf O Hf O O O O O Hf Hf O O O O O Hf O O O O Hf Hf O Hf O O O O O O O Hf Hf O O O V O O O O O O O V O V Ta Ta O V O Ta O O O O O O O Ta", "tags": "1111100110011010000000000111011101111111110010011001101101101011000000012121111111212112121212121221222211211111112122222122211122122111222212221111111111111111111111111111", "positions_angstrom": [[2.584, 10.546, 11.175], [6.534, 3.922, 11.405], [7.639, 9.662, 12.44], [2.26, 9.443, 12.312], [4.011, 10.315, 10.483], [8.188, 0.898, 6.873], [1.486, 5.811, 5.224], [3.55, 2.806, 11.554], [9.719, 5.563, 14.263], [5.612, 6.841, 7.22], [10.018, 4.666, 8.483], [8.988, 3.69, 10.607], [7.202, 4.951, 14.513], [2.063, 1.444, 7.844], [8.912, 9.212, 10.28], [3.98, 1.221, 5.895], [5.26, 0.381, 6.466], [0.76, 6.857, 7.539], [5.217, 0.581, 8.066], [10.128, 4.132, 5.977], [8.543, 2.496, 7.199], [6.962, 6.324, 8.019], [1.515, 7.2, 6.133], [6.756, 0.891, 6.061], [4.861, 9.972, 9.175], [1.064, 9.186, 13.38], [9.039, 2.08, 10.298], [9.026, 9.97, 11.704], [9.312, 0.175, 5.898], [3.117, 6.887, 11.704], [8.215, 5.743, 12.035], [1.01, 7.638, 13.972], [3.102, 7.544, 6.347], [10.183, 9.309, 12.581], [4.746, 2.369, 10.521], [2.962, 4.221, 11.12], [6.276, 9.425, 9.768], [0.78, 6.027, 13.91], [1.468, 10.333, 10.031], [10.236, 1.677, 9.239], [7.065, 5.54, 9.505], [6.289, 2.374, 11.03], [1.259, 4.335, 5.937], [4.125, 8.691, 8.481], [1.503, 5.846, 9.817], [7.865, 5.227, 7.153], [2.407, 1.551, 6.214], [7.912, 7.463, 13.918], [8.184, 5.892, 13.658], [0.943, 5.465, 8.36], [9.067, 4.085, 7.232], [7.749, 9.162, 9.158], [7.418, 1.853, 9.969], [0.387, 9.993, 7.763], [6.922, 8.654, 13.438], [6.409, 1.913, 19.943], [1.448, 0.438, 5.518], [9.303, 1.068, 11.552], [6.432, 1.533, 12.409], [7.754, 7.709, 8.452], [1.074, 5.482, 12.431], [8.077, 10.421, 8.218], [7.745, 4.785, 10.804], [2.192, 5.626, 11.257], [0.643, 8.482, 5.58], [5.111, 9.277, 6.141], [0.287, 9.986, 6.14], [4.492, 8.036, 7.025], [2.027, 2.975, 5.48], [0.948, 0.635, 8.764], [1.867, 4.512, 7.44], [3.883, 1.205, 18.888], [8.377, 10.068, 23.184], [10.264, 6.451, 16.818], [4.496, 10.062, 24.67], [8.881, 4.852, 19.031], [9.898, 1.385, 20.553], [1.337, 1.141, 20.121], [6.489, 0.209, 17.363], [10.011, 8.401, 17.368], [9.021, 10.112, 21.041], [4.416, 8.326, 20.506], [0.542, 1.307, 24.281], [2.129, 10.161, 18.991], [7.262, 1.32, 22.9], [8.744, 3.078, 21.048], [5.432, 8.203, 16.796], [5.794, 1.314, 24.294], [3.082, 4.781, 16.692], [3.134, 6.553, 23.19], [3.141, 9.975, 20.948], [1.687, 10.055, 24.708], [5.563, 6.885, 19.725], [4.496, 6.556, 24.671], [8.731, 7.85, 18.871], [1.689, 6.552, 24.708], [3.442, 6.549, 21.107], [6.942, 6.568, 24.722], [1.692, 3.053, 24.707], [8.406, 6.586, 21.071], [4.546, 4.812, 22.706], [0.545, 8.305, 24.285], [4.543, 1.31, 22.709], [0.544, 4.805, 24.284], [2.286, 2.826, 19.087], [6.424, 4.573, 19.928], [4.5, 3.064, 24.663], [0.182, 2.578, 15.591], [7.699, 3.059, 19.021], [9.763, 8.2, 20.595], [3.592, 3.064, 20.878], [4.914, 1.012, 20.668], [4.282, 5.897, 13.819], [10.071, 4.938, 20.651], [9.789, 1.319, 22.697], [3.581, 8.762, 18.649], [9.794, 8.313, 22.701], [4.547, 8.304, 22.712], [9.747, 10.068, 24.655], [5.793, 4.815, 24.296], [8.38, 6.568, 23.189], [9.748, 10.347, 16.588], [7.265, 8.316, 22.904], [6.942, 3.066, 24.716], [6.939, 10.066, 24.713], [0.42, 9.115, 19.165], [4.513, 4.952, 20.451], [5.76, 9.76, 20.655], [2.016, 1.305, 22.893], [9.748, 6.563, 24.662], [0.864, 3.564, 20.225], [8.378, 3.069, 23.185], [3.132, 10.056, 23.191], [8.612, 4.006, 16.538], [7.391, 6.3, 19.263], [1.211, 4.089, 17.551], [9.791, 4.816, 22.7], [2.02, 8.303, 22.9], [7.264, 4.822, 22.905], [2.016, 4.804, 22.894], [1.611, 9.117, 16.912], [9.75, 3.064, 24.657], [5.795, 8.312, 24.298], [3.132, 3.056, 23.186], [3.493, 4.568, 18.732], [0.501, 6.652, 20.577], [4.251, 0.276, 13.45], [5.152, 1.565, 13.632], [3.954, 10.487, 16.462], [1.178, 10.354, 14.486], [9.145, 1.744, 18.799], [3.52, 8.263, 14.622], [3.123, 6.719, 16.89], [6.499, 9.589, 14.704], [3.512, 2.768, 16.854], [6.658, 4.549, 16.239], [8.109, 8.431, 16.539], [4.051, 7.327, 13.206], [3.438, 8.519, 16.572], [10.331, 4.586, 16.338], [2.445, 1.619, 11.57], [6.681, 9.285, 16.427], [6.354, 3.061, 17.392], [4.898, 1.492, 17.064], [1.511, 5.158, 15.098], [5.615, 7.994, 12.739], [4.163, 2.92, 13.061], [5.586, 1.839, 15.276], [5.0, 4.722, 15.965], [1.589, 1.208, 17.658], [6.928, 5.821, 17.263], [0.656, 0.859, 16.049]]}, "run_times": ["melt and quench of 2 cells with the learned potential PET-MAD, 64 runs (172 atoms): 1,992 to 7,139 s each on 4 vCPUs (AMD EPYC, Intel Xeon).", "r²SCAN relaxation, 128 runs (172 atoms): 123 to 1,000 s each on 16 vCPUs (AMD EPYC, Intel Xeon).", "HSE06 single point, 4 runs (172 atoms): 624 to 1,039 s each on 16 vCPUs (AMD EPYC, Intel Xeon)."]}